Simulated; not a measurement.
{"formula": "Hg3Se2Cl2", "space_group": "I2_13", "property": "point defect", "of": {"defect": "Cl vacancy"}, "method": {"name": "HSE06 supercell at one k-point, with the atoms held where r²SCAN+rVV10 left them after a search in PBEsol, and corrected for its size", "program": "VASP 6.6.1, with our DFT code for the band gap and the permittivities, and pydefect 0.10.1 for the correction", "known_error": "Seven anion vacancies' levels were 0.5 eV from measured ones on average."}, "notes": ["Charges from +1 to −1 were calculated, in a supercell of 56 atoms whose images lie 12.8 Å apart. There, at one mean-value k-point, away from Γ, VASP relaxed eight defect structures with PBEsol, and then, with r²SCAN+rVV10, the best at each charge that the defect held. A relaxation stops, often at its first step in the second functional, once it is predicted to gain under 4 meV more in the first or 8 meV in the second, and that gain is counted. One that runs out of steps may have up to 50 meV left. The size correction (after Kumagai and Oba) uses a static permittivity of 14.2.", "Only the nearest neighbours are listed, so longer bonds may be left out.", "The remaining notes are on the crystal's structure and ground state.", "The gap in r²SCAN+rVV10 is typically 20 to 30% too narrow, by our tests."], "caution": "Some of these results are doubtful; see the notes after them.", "structure": {"cell": {"a": 9.058}, "sites": [["Hg", "12b", 0.3084, 0, 0.25], ["Se", "8a", 0.2768, 0.2768, 0.2768], ["Cl", "8a", 0.0189, 0.0189, 0.0189]], "relaxed_in": "r²SCAN+rVV10", "starting_structure": "a measured one from the Crystallography Open Database"}, "values": {"host_band_gap_eV": 2.89, "stable_charges": [1, -1], "transition_levels": [{"charges": "+1/-1", "above_valence_band_eV": 2.3, "below_conduction_band_eV": 0.58}]}, "ground_state": {"method": "r²SCAN+rVV10", "program": "our DFT code", "energy_above_hull_meV_per_atom": 0, "magnetic_order": "none"}, "notes_on_the_results": {"notes": ["VASP then ran HSE06 on four of the defect's structures and on the perfect cell, with the atoms held. Those are the states that were stable in r²SCAN or might become so, and the hybrid hasn't tested any other charge. The valence-band top is the perfect cell's highest level, moved by r²SCAN's step from its k-point to the true top, and the gap of 2.9 eV is HSE06's by our DFT code. These values leave out spin–orbit coupling, which narrows the ground state's gap by 0.02 eV.", "As the Fermi level rises through the gap, the defect's charge goes from +1 to −1. (+1/−1) lies 2.30 eV above the valence-band top and 0.58 eV below the conduction-band bottom. It takes more than one electron at once (negative U), and there the charge 0 lies 0.56 eV higher by a hydrogen-like estimate.", "Counting from the valence-band top, the study from r²SCAN+rVV10's energies, in the same gap, has (+1/−1) at 2.16 eV.", "At a charge of +1, its 6 nearest Hg (at first 2.90 to 3.36 Å away) move by up to 0.3 Å outwards. At a charge of −1, one Hg atom nearby moves 1.3 Å towards the site, and then has 1 Hg at 2.68 Å and 2 Se at 2.70 to 2.91 Å, while one other Hg atom moves 1.1 Å towards the site.", "HSE06 often makes so wide a gap too narrow, by a few tenths of an eV or, in the widest, by over 2 eV, so levels may lie further from one edge or both than is given, and one just inside the true gap may be missed."]}, "run_times": {"this_property": ["Our DFT code, r²SCAN single point, 2 runs (14 atoms): 10 s (3×3×3 k-mesh) and 23 s (5×5×5 k-mesh) on 4 vCPUs (Intel Xeon).", "Our DFT code, r²SCAN single point with band energies, 2 runs (14 atoms, 3×3×3 k-mesh): 20 s (bands at 9 k-points) and 23 s (bands at 22 k-points) on 4 vCPUs (Intel Xeon).", "Our DFT code, HSE06 single point with band energies (14 atoms, 3×3×3 k-mesh, bands at 1 k-point): 30 s on 16 vCPUs (AMD EPYC).", "Our DFT code, r²SCAN single point with band energies (14 atoms, 4×4×4 k-mesh, bands at 4 k-points): 19 s on 4 vCPUs (Intel Xeon).", "Our DFT code, r²SCAN DFPT Γ-point phonons, permittivity and Born charges with their ground state (14 atoms, 4×4×4 k-mesh, further k-points of its own for the field's response): 45 s on 16 vCPUs (AMD EPYC).", "pydefect, finite-size charge corrections, 16 runs: 2 to 3 s each on 4 vCPUs, summing to 35 s.", "Its runs, timed or not, include those on the perfect crystal, and the semilocal search for the defect's structures."]}}